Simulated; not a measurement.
{"formula": "Sc4FeCu", "space_group": "P4/mmm", "property": "magnetocrystalline anisotropy and orbital moments", "method": {"name": "r²SCAN with spin–orbit coupling, in the projected form, by second variation, summed by tetrahedra", "program": "dft", "known_error": "On 20 ferromagnetic metals in our tests, given their measured structures and orders, it had the measured easy direction for 16 and the anisotropy constant within a factor of two for 10, but another order can reverse its sign. r²SCAN has no unique form for spins that can tilt. On 60 random magnets with small cells, in the DFT code but with smearing, older PAW data and coarser k-meshes, the spin–orbit part in its multicollinear form, which we trust less, differed from the projected form's by a median of 21%, and had the other sign for 6. In the projected form, second variation came within 10% of self-consistent runs for 56 of the 58 of those that had both."}, "notes": ["The anisotropy is for 0 K, and includes the dipolar energy. We haven't tested the orbital moments against measurements.", "An element's sites are numbered as they come in the structure.", "The remaining notes are on the crystal's structure and ground state.", "r²SCAN puts the magnetic metals Cr, Fe and Co too low in energy beside many of their compounds, so one that has been made can seem unstable, most of all where that element is among its competing phases.", "r²SCAN can give a metal moments that are too large, or that the real one lacks, and can choose the wrong order."], "values": {"anisotropy_constant_MJ_per_m3": -0.033, "anisotropy_energy_meV_per_magnetic_atom": -0.024, "easy_plane_at_right_angles_to": "c", "direction_is_clear_of_the_k_point_error": true, "orbital_moments_μB": {"spins along c": {"Sc2": -0.002, "Fe": 0.053}, "spins along a": {"Sc2": -0.002, "Fe": 0.057}}}, "structure": {"cell": {"a": 3.212, "c": 11.539}, "sites": [["Sc", "2g", 0, 0, 0.3615], ["Sc", "2h", 0.5, 0.5, 0.1343], ["Fe", "1a", 0, 0, 0], ["Cu", "1d", 0.5, 0.5, 0.5]], "relaxed_in": "r²SCAN", "starting_structure": "a calculated one from the Alexandria database"}, "ground_state": {"method": "r²SCAN", "program": "dft", "energy_above_hull_meV_per_atom": 96, "magnetic_order": "antiferromagnetic"}, "notes_on_the_results": {"notes": ["In the calculated order, spins are parallel out to 10.16 Å, and opposed in all of the Fe–Fe pairs at 11.54 Å and in none at 11.58 Å. The real crystal's pattern can be another.", "Spin–orbit coupling is added to the collinear state by second variation. In r²SCAN the spin moments within atomic spheres are Sc1 ±0.04, Sc2 ±0.30, Fe ±2.35 μB.", "The spins lie in the plane at right angles to c. Along c they cost 0.0245 meV per magnetic atom more, so K = −0.0329 MJ/m³, to within about 0.0134 from the k-points and how they are summed.", "In meV per magnetic atom, the energy along a less that along c is made of −0.0159 from spin–orbit coupling in second variation with smearing, +0.0199 from removing the smearing and −0.0285 from the dipolar fields between the atoms (without a sample's shape). Half the change in each element's spin–orbit energy is Sc +0.0107, Fe −0.0242, Cu −0.0013. That splits what two elements cause together equally between them, and would add up to the first part if second order were exact. The shares leave out what removing the smearing adds, so they are at best a rough guide to which element causes the anisotropy.", "Orbital moments are means over a site's atoms, projected on orthogonalised (Löwdin) atomic orbitals, in second variation, and positive where parallel to the atom's spin.", "The dipolar part is summed over the spin density of the run without spin–orbit coupling. It leaves out each atom's field on itself, taking an atom to be all the points that lie nearest to it. With touching spheres as the atoms, it would be −0.0284 meV per magnetic atom, in place of −0.0285.", "In its projected form, r²SCAN sees the spin density only along the direction that is being tested, so a tilt of the spins away from that direction has no exchange field.", "The finest k-mesh has 1,296 points. The directions' energies are summed on it by tetrahedra, which have no smearing but converge more slowly with the k-mesh. The density, the spin and orbital moments and the elements' shares have a Gaussian smearing of 0.1 eV. The PAW data and the cutoff, of 561 eV, are the defaults of the DFT code."]}, "run_times": {"this_property": ["r²SCAN single point (12 atoms, 162 k-points, spin-polarised): 54 s on 4 vCPUs (Intel Xeon).", "NumPy and SciPy, dipolar sum over the spin density: 10 s on 4 vCPUs (Intel Xeon).", "r²SCAN single point with force-theorem magnetic anisotropy, continued from the converged state, 2 runs (12 atoms, 162 k-points, spin-polarised): 96 s and 4.3 min (1,296-point k-mesh for the non-self-consistent bands) on 4 vCPUs (Intel Xeon).", "Together these used 28 vCPU-minutes."]}}